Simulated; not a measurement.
{"formula": "Co4Nb2O9", "space_group": "P-3c1", "property": "effective masses", "method": {"name": "r²SCAN+U without spin–orbit coupling or phonons, as the bare bands' conductivity masses, averaged over each edge's carriers at 300 K", "program": "The DFT code and BoltzTraP2 26.3.1"}, "notes": ["A carrier's mass is the harmonic mean over directions.", "The distance to the next band is the least at one k-point, among the states within 0.1 eV of the edge.", "The moments are held in their order, which a real crystal may have lost at 300 K. Another order, even of nearly the same energy, can halve or double a heavy mass.", "These masses can depend strongly on the U, and with the same U two codes differed by a quarter in one of our tests. Real carriers in such a crystal may hop as small polarons, which are left out.", "The remaining notes are on the crystal's structure and ground state.", "In our tests on oxides, the gap in r²SCAN with a U missed measured ones by 0.5 eV on average, and was about as often too wide as too narrow.", "r²SCAN+U can choose the wrong magnetic order, or give one to a crystal that really has none."], "caution": "Some of these results are doubtful; see the notes after them.", "structure": {"cell": {"a": 5.183, "c": 14.096}, "sites": [["Co", "4d", "1/3", "2/3", 0.0158], ["Co", "4d", "1/3", "2/3", 0.3056], ["Nb", "4c", 0, 0, 0.1415], ["O", "6f", 0.2874, 0, 0.25], ["O", "12g", 0.023, 0.3421, 0.9158]], "relaxed_in": "r²SCAN+U (U = 2.3 eV on Co)", "starting_structure": "a measured one from the Crystallography Open Database"}, "values": {"electron_mass_mₑ": 5.3, "electron_masses_by_direction_mₑ": {"in the ab plane": 5.0, "along c": 6.0}, "electron_density_of_states_mass_mₑ": 9.4, "effective_density_of_conduction_states_at_300_K_per_cm3": 7.2e+20, "conduction_bottom_at": "M", "distance_to_the_next_conduction_band_of_its_spin_eV": 0.0, "hole_mass_mₑ": 22, "hole_masses_by_direction_mₑ": {"in the ab plane": 18, "along c": 42}, "hole_density_of_states_mass_mₑ": 22, "effective_density_of_valence_states_at_300_K_per_cm3": 2.5e+21, "valence_top_at": "M", "distance_to_the_next_valence_band_of_its_spin_eV": 0.0}, "ground_state": {"method": "r²SCAN+U", "program": "dft", "energy_above_hull_meV_per_atom": 1, "magnetic_order": "antiferromagnetic"}, "notes_on_the_results": {"on_the_method": {"known_error": "We have no test on magnets or on bands as narrow as its electrons' and holes', whose masses depend strongly on the functional and the U, and whose real carriers often hop as small polarons."}}, "run_times": {"this_property": ["r²SCAN+U single point with band energies, 6 runs (30 atoms, 144 k-points, spin-polarised): from 34 s (bands at 14 k-points) to 4.0 min (bands at 320 k-points) on 16 vCPUs (AMD EPYC), summing to 12 min.", "BoltzTraP2, band interpolation and Boltzmann transport (30 atoms, 20 bands, 183 irreducible k-points): 27 s on 4 vCPUs (AMD EPYC).", "Together these used 3.1 vCPU-hours."]}}